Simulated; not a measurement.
{"formula": "TlAgPuBr6", "space_group": "P-31c", "property": "effective masses", "method": {"name": "r²SCAN+rVV10 without spin–orbit coupling or phonons, as the bare bands' conductivity masses, averaged over each edge's carriers at 300 K", "program": "The DFT code and BoltzTraP2 26.3.1", "known_error": "We have no test on magnets or on bands as narrow as its electrons', whose masses depend strongly on the functional, and whose real carriers often hop as small polarons."}, "notes": ["A carrier's mass is the harmonic mean over directions.", "The distance to the next band is the least at one k-point, among the states within 0.1 eV of the edge.", "A density-of-states mass is that of one band with both spins which would hold as many carriers.", "The moments are held in their order, which a real crystal may have lost at 300 K. Another order, even of nearly the same energy, can halve or double a heavy mass.", "Values are capped at 50 mₑ. A heavier mass is only rough, and the interpolation's noise can make it far too light.", "In reality an actinide's 5f bands are much changed by spin–orbit coupling and by correlation, which are left out, so the figures for any edge that is made of them are only a rough guide.", "Coordinates of k are in the reciprocal axes of the conventional cell.", "The remaining notes are on the crystal's structure and ground state.", "A partly filled 5f shell has several states in r²SCAN, and a calculation can end in one that is up to 0.1 eV per atom above the lowest, with another gap and another ranking of the magnetic orders.", "r²SCAN puts the filled 5f levels of plutonium too high and the empty ones too low, so the real gap may be much wider than r²SCAN's, as it was by 1.5 to 2 eV in our tests of three dioxides.", "The ground state's two gaps alone don't show whether spin–orbit coupling has inverted the bands.", "r²SCAN+rVV10 can choose the wrong magnetic order, or give one to a crystal that really has none."], "caution": "Some of these results are doubtful; see the notes after them.", "structure": {"cell": {"a": 7.088, "c": 14.348}, "sites": [["Tl", "2b", 0, 0, 0], ["Ag", "2c", "1/3", "2/3", 0.25], ["Pu", "2d", "2/3", "1/3", 0.25], ["Br", "12i", 0.0094, 0.3685, 0.6335]], "relaxed_in": "r²SCAN+rVV10", "starting_structure": "a calculated one from the Alexandria database"}, "values": {"electron_mass_mₑ": "over 50", "electron_masses_by_direction_mₑ": {"in the ab plane": "over 50", "along c": 29}, "electron_density_of_states_mass_mₑ": 13, "effective_density_of_conduction_states_at_300_K_per_cm3": 1.2e+21, "conduction_bottom_at": "M", "distance_to_the_next_conduction_band_of_its_spin_eV": 0.0, "distance_to_the_conduction_bottom_of_the_other_spin_eV": 1.22, "hole_mass_mₑ": 1.5, "hole_masses_by_direction_mₑ": {"in the ab plane": 1.5, "along c": 1.4}, "hole_density_of_states_mass_mₑ": 1.4, "effective_density_of_valence_states_at_300_K_per_cm3": 4e+19, "valence_top_at": "near k = (0.34, 0.32, 0.44)", "distance_to_the_next_valence_band_of_its_spin_eV": 0.13, "distance_to_the_valence_top_of_the_other_spin_eV": 0.08}, "ground_state": {"method": "r²SCAN+rVV10", "program": "dft", "energy_above_hull_meV_per_atom": 37, "magnetic_order": "ferromagnetic", "kind_of_order_is_decided_in_this_method": false}, "notes_on_the_results": {"notes": ["Electrons, whose edge lies at M: 90 mₑ in the ab plane and 28.7 along c, with a harmonic mean of 53. Their density-of-states mass, that of one band with both spins which would hold as many carriers as all their valleys do, is 13.4 mₑ. At the edge's own wavevector, the next band of its spin lies 0.06 eV higher. Among the states within 0.1 eV of the edge, that vertical distance falls to zero. The other spin's edge lies about 1.22 eV higher.", "The gap of these bands, 0.19 eV, is well under HSE06's, 1.03, so their edges may be other states than the real ones, or have other shapes.", "The remaining notes are on the crystal's structure and ground state.", "The ground state's moments on plutonium are the spins alone, without the orbital moments that spin–orbit coupling brings. The real moments on plutonium, and their order, may be quite different, or they may vanish.", "The magnetic order is undecided, since the lowest states are too close to rank with confidence. The spins lie 7.1 Å or more apart and hardly couple, so they would be paramagnetic at all but the lowest temperatures."]}, "run_times": {"this_property": ["r²SCAN+rVV10 single point with band energies, 7 runs (18 atoms, 96 k-points, spin-polarised): from 49 s (bands at 93 k-points) to 15 min (bands at 320 k-points) on 16 vCPUs, summing to 27 min.", "BoltzTraP2, band interpolation and Boltzmann transport (18 atoms, 16 bands, 181 irreducible k-points): 11 s on 4 vCPUs (AMD EPYC).", "Together these used 7.3 vCPU-hours."]}}